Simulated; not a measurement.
{"formula": "Cs2MgCrS4", "space_group": "Fddd", "property": "effective masses", "method": {"name": "r²SCAN+rVV10 without spin–orbit coupling or phonons, as the bare bands' conductivity masses, averaged over each edge's carriers at 300 K", "program": "The DFT code and BoltzTraP2 26.3.1"}, "notes": ["A carrier's mass is the harmonic mean over directions.", "The distance to the next band is the least at one k-point, among the states within 0.1 eV of the edge.", "The masses are averaged over magnetic domains.", "The moments are held in their order, which a real crystal may have lost at 300 K. Another order, even of nearly the same energy, can halve or double a heavy mass.", "Values are capped at 50 mₑ. A heavier mass is only rough, and the interpolation's noise can make it far too light.", "The remaining notes are on the crystal's structure and ground state.", "Without a U, the gap in r²SCAN+rVV10 of a compound with moments on an open d shell can be several times too narrow.", "r²SCAN+rVV10 can choose the wrong magnetic order, or give one to a crystal that really has none."], "caution": "Some of these results are doubtful; see the notes after them.", "values": {"electron_mass_mₑ": 7.9, "electron_masses_by_direction_mₑ": {"along a": 3.7, "along b": 10, "along c": "over 50"}, "electron_density_of_states_mass_mₑ": 7.4, "effective_density_of_conduction_states_at_300_K_per_cm3": 5e+20, "distance_to_the_next_conduction_band_of_its_spin_eV": 0.0, "hole_mass_mₑ": 16, "hole_masses_by_direction_mₑ": {"along b": 12, "along a": 16, "along c": 22}, "hole_density_of_states_mass_mₑ": 9.7, "effective_density_of_valence_states_at_300_K_per_cm3": 7.6e+20, "distance_to_the_next_valence_band_of_its_spin_eV": 0.0}, "structure": {"origin_choice": 2, "cell": {"a": 5.885, "b": 13.647, "c": 24.489}, "sites": [["Cs", "16g", 0.125, 0.125, 0.3008], ["Mg", "8a", 0.125, 0.125, 0.125], ["Cr", "8b", 0.125, 0.125, 0.625], ["S", "32h", 0.0959, 0.2824, 0.8246]], "relaxed_in": "r²SCAN+rVV10", "starting_structure": "a calculated one from the Alexandria database"}, "ground_state": {"method": "r²SCAN+rVV10", "program": "dft", "energy_above_hull_meV_per_atom": 73, "magnetic_order": "antiferromagnetic"}, "notes_on_the_results": {"notes": ["Electrons: 3.74 mₑ along a, 10.3 along b and 60 along c, with a harmonic mean of 7.87. Their density-of-states mass, with all bands and valleys, is 7.35 mₑ. At the edge's own wavevector, the next band of its spin lies 0.05 eV higher. Among the states within 0.1 eV of the edge, that vertical distance falls to zero.", "The gap of these bands, 1.26 eV, is well under HSE06's, 2.35, but HSE06 can overstate the gaps of such compounds, so either may be the nearer.", "The magnetic cell is twice as large as the crystal's primitive cell. That folds the bands, so the next band can be the same one, brought from another wavevector."], "on_the_method": {"known_error": "We have no test on magnets or on bands as narrow as its electrons' and holes', whose masses depend strongly on the functional, and whose real carriers often hop as small polarons."}}, "run_times": {"this_property": ["r²SCAN+rVV10 single point with band energies, 6 runs (32 atoms, 60 k-points, spin-polarised): from 72 s (bands at 1 k-point) to 11 min (bands at 320 k-points) on 16 vCPUs (Intel Xeon), summing to 27 min.", "BoltzTraP2, band interpolation and Boltzmann transport (32 atoms, 20 bands, 256 irreducible k-points): 6 s on 4 vCPUs (AMD EPYC).", "Together these used 7.2 vCPU-hours."]}}